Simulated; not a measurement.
{"formula": "Tl4CdI6", "space_group": "P4/mnc", "property": "phonon spectrum", "method": {"name": "harmonic phonons by finite displacements in r²SCAN+rVV10", "program": "The DFT code for the forces and phonopy 4.13 for the interpolation, with our own scripts for the force constants and sums", "known_error": "In our tests of r²SCAN on insulators without moments, the highest optical frequency at Γ, without any longitudinal shift, was typically 1.3% from the measured one (91 crystals) and the entropy at 298 K 1.2% (62), with nine in ten within about 6 and 4%, but one soft polar mode was 30% too low."}, "notes": ["The force constants are from frozen waves at 6 distinct wavevectors, on a superlattice that is at least 18 Å across.", "The LO–TO splitting is from Born charges and ε∞ found by perturbation theory with r²SCAN.", "The optical frequencies at Γ are without the shift of the longitudinal modes.", "The sums over the modes are given whether or not the crystal survives to each temperature, and leave out anharmonicity and thermal expansion.", "An instability between the calculated wavevectors could be missed, as could a weak one to a uniform strain.", "The Debye temperature is that of a Debye spectrum with the same mean frequency, and can lie far from the usual one, which rests on the sound waves.", "The dispersion's lines are in the reciprocal axes of the conventional cell, and run from Γ up to the wave that doubles the primitive cell. A point with * is interpolated, which is least sure for the lowest branches, and can make a real mode imaginary. At ζ = 0 the longitudinal modes have their shift for that direction.", "The vibrations are calculated without spin–orbit coupling, which can shift them with such heavy atoms.", "The remaining notes are on the crystal's structure and ground state.", "Without spin–orbit coupling, the gap in r²SCAN+rVV10 of a halide of Tl or Pb is typically about 10% too narrow.", "With spin–orbit coupling a gap in r²SCAN+rVV10 is usually too narrow, so it needn't be nearer the real one than the gap without."], "caution": "The crystal's structure or ground state is in some doubt; see the notes after the results.", "structure": {"cell": {"a": 9.102, "c": 9.706}, "sites": [["Tl", "8g", 0.1457, 0.6457, 0.25], ["Cd", "2a", 0, 0, 0], ["I", "4e", 0, 0, 0.2933], ["I", "8h", 0.1417, 0.3122, 0]], "relaxed_in": "r²SCAN+rVV10", "starting_structure": "a measured one from the Crystallography Open Database"}, "values": {"has_imaginary_modes": false, "highest_frequency_cm-1": 161, "optical_frequencies_at_gamma_cm-1": [19, 19, 26, 26, 28, 28, 30, 30, 33, 33, 35, 35, 36, 36, 37, 37, 39, 39, 42, 42, 43, 47, 48, 49, 49, 49, 54, 54, 58, 58, 59, 62, 62, 62, 63, 63, 63, 63, 65, 66, 66, 66, 67, 67, 67, 68, 70, 70, 72, 72, 80, 80, 80, 81, 81, 81, 85, 90, 90, 109, 112, 155, 155], "highest_longitudinal_frequency_at_gamma_cm-1": 160, "frequencies_at_zone_boundary_cm-1": {"Z": [18, 18, 18, 18, 27, 27, 27, 27, 29, 29, 31, 31, 33, 33, 33, 33, 36, 36, 40, 40, 41, 41, 44, 44, 47, 47, 47, 47, 56, 56, 58, 58, 58, 58, 62, 62, 62, 62, 63, 63, 65, 65, 65, 65, 67, 67, 68, 68, 69, 69, 77, 77, 77, 77, 77, 77, 86, 86, 86, 86, 88, 88, 106, 106, 161, 161], "M": [19, 19, 21, 21, 24, 24, 26, 26, 29, 29, 32, 32, 33, 33, 35, 35, 38, 38, 39, 39, 39, 39, 44, 44, 45, 45, 47, 47, 51, 51, 55, 55, 56, 56, 61, 61, 61, 61, 63, 63, 66, 66, 67, 67, 68, 68, 68, 68, 71, 71, 71, 71, 79, 79, 80, 80, 85, 85, 89, 89, 93, 93, 110, 110, 155, 155], "X": [19, 19, 22, 22, 24, 24, 27, 27, 29, 29, 31, 31, 33, 33, 36, 36, 36, 36, 37, 37, 41, 41, 41, 41, 44, 44, 48, 48, 54, 54, 57, 57, 58, 58, 59, 59, 60, 60, 65, 65, 66, 66, 67, 67, 68, 68, 69, 69, 69, 69, 75, 75, 76, 76, 82, 82, 84, 84, 88, 88, 92, 92, 111, 111, 155, 155], "R": [21, 21, 23, 23, 24, 24, 25, 25, 29, 29, 29, 29, 30, 30, 35, 35, 35, 35, 41, 41, 42, 42, 46, 46, 49, 49, 50, 50, 52, 52, 55, 55, 56, 56, 60, 60, 63, 63, 64, 64, 65, 65, 65, 65, 66, 66, 67, 67, 70, 70, 70, 70, 81, 81, 83, 83, 84, 84, 86, 86, 90, 90, 105, 105, 160, 160], "A": [21, 21, 21, 21, 25, 25, 26, 26, 28, 28, 28, 28, 31, 31, 33, 33, 39, 39, 39, 39, 39, 39, 48, 48, 48, 48, 50, 50, 53, 53, 57, 57, 57, 57, 57, 57, 62, 62, 64, 64, 66, 66, 66, 66, 68, 68, 68, 68, 69, 69, 69, 69, 76, 76, 83, 83, 83, 83, 89, 89, 89, 89, 105, 105, 160, 160]}, "dispersion_cm-1": {"(ζ, 0, 0)": {"ζ = 0": [0, 0, 0, 19, 19, 26, 26, 28, 28, 30, 30, 33, 34, 35, 35, 36, 36, 37, 37, 39, 39, 42, 43, 46, 47, 48, 49, 49, 54, 54, 54, 58, 59, 61, 62, 62, 63, 63, 63, 63, 65, 66, 66, 66, 67, 67, 67, 68, 70, 70, 71, 72, 80, 80, 80, 81, 81, 81, 85, 89, 90, 98, 109, 112, 155, 155], "ζ = 1/4*": [12, 12, 18, 20, 21, 27, 27, 27, 28, 30, 30, 30, 32, 34, 34, 35, 36, 37, 38, 38, 39, 42, 43, 45, 46, 46, 47, 48, 55, 55, 56, 56, 58, 59, 60, 61, 61, 61, 64, 64, 65, 66, 66, 67, 67, 68, 68, 68, 68, 72, 73, 74, 76, 79, 81, 83, 83, 83, 87, 88, 89, 97, 110, 112, 155, 155], "ζ = 1/2": [19, 19, 22, 22, 24, 24, 27, 27, 29, 29, 31, 31, 33, 33, 36, 36, 36, 36, 37, 37, 41, 41, 41, 41, 44, 44, 48, 48, 54, 54, 57, 57, 58, 58, 59, 59, 60, 60, 65, 65, 66, 66, 67, 67, 68, 68, 69, 69, 69, 69, 75, 75, 76, 76, 82, 82, 84, 84, 88, 88, 92, 92, 111, 111, 155, 155]}, "(ζ, ζ, 0)": {"ζ = 0": [0, 0, 0, 19, 19, 26, 26, 28, 28, 30, 30, 33, 34, 35, 35, 36, 36, 37, 37, 39, 39, 42, 43, 46, 47, 48, 49, 49, 54, 54, 54, 58, 59, 61, 62, 62, 63, 63, 63, 63, 65, 66, 66, 66, 67, 67, 67, 68, 70, 70, 71, 72, 80, 80, 80, 81, 81, 81, 85, 89, 90, 98, 109, 112, 155, 155], "ζ = 1/4*": [14, 16, 20, 22, 26, 26, 26, 26, 28, 30, 31, 31, 31, 32, 34, 35, 36, 37, 38, 39, 40, 42, 43, 44, 45, 46, 46, 47, 54, 54, 55, 57, 58, 58, 59, 60, 62, 62, 64, 64, 65, 65, 66, 67, 68, 68, 69, 70, 70, 70, 71, 74, 77, 79, 80, 82, 84, 86, 87, 89, 89, 95, 110, 112, 155, 155], "ζ = 1/2": [19, 19, 21, 21, 24, 24, 26, 26, 29, 29, 32, 32, 33, 33, 35, 35, 38, 38, 39, 39, 39, 39, 44, 44, 45, 45, 47, 47, 51, 51, 55, 55, 56, 56, 61, 61, 61, 61, 63, 63, 66, 66, 67, 67, 68, 68, 68, 68, 71, 71, 71, 71, 79, 79, 80, 80, 85, 85, 89, 89, 93, 93, 110, 110, 155, 155]}, "(0, 0, ζ)": {"ζ = 0": [0, 0, 0, 19, 19, 26, 26, 28, 28, 30, 30, 33, 33, 35, 35, 36, 36, 37, 39, 39, 40, 42, 42, 43, 47, 49, 49, 49, 53, 54, 54, 58, 58, 59, 62, 62, 62, 63, 63, 63, 63, 65, 66, 66, 67, 67, 67, 68, 70, 70, 72, 72, 80, 80, 80, 81, 81, 81, 85, 90, 90, 91, 109, 112, 155, 160], "ζ = 1/4*": [11, 11, 17, 20, 20, 26, 26, 28, 29, 30, 30, 33, 33, 35, 35, 35, 35, 37, 38, 40, 41, 43, 44, 44, 46, 48, 49, 49, 55, 56, 56, 57, 58, 58, 62, 62, 62, 62, 63, 63, 65, 65, 65, 66, 67, 67, 67, 68, 69, 70, 75, 75, 76, 79, 79, 83, 83, 83, 84, 89, 89, 91, 107, 110, 158, 161], "ζ = 1/2": [18, 18, 18, 18, 27, 27, 27, 27, 29, 29, 31, 31, 33, 33, 33, 33, 36, 36, 40, 40, 41, 41, 44, 44, 47, 47, 47, 47, 56, 56, 58, 58, 58, 58, 62, 62, 62, 62, 63, 63, 65, 65, 65, 65, 67, 67, 68, 68, 69, 69, 77, 77, 77, 77, 77, 77, 86, 86, 86, 86, 88, 88, 106, 106, 161, 161]}}, "density_of_states": {"bin_width_cm-1": 10, "percent_of_modes": [0, 3, 13, 15, 12, 11, 21, 7, 10, 2, 2, 1, 0, 0, 0, 2, 1]}, "mean_frequency_cm-1": 58, "mean_frequency_by_element_cm-1": {"Tl": 38, "Cd": 77, "I": 68}, "debye_temperature_of_the_mean_frequency_K": 112, "widest_gap_cm-1": 43, "branch_groups": [{"branches": 62, "range_cm-1": [0, 98], "kinetic_energy_percent": {"I": 54, "Tl": 39}}, {"branches": 2, "range_cm-1": [105, 112], "kinetic_energy_percent": {"I": 99}}, {"branches": 2, "range_cm-1": [155, 161], "kinetic_energy_percent": {"Cd": 63, "I": 37}}], "zero_point_energy_meV_per_atom": 10.8, "vibrational_free_energy_meV_per_atom": {"50 K": 7, "100 K": -7, "200 K": -51, "298 K": -107, "600 K": -323, "1000 K": -671}, "vibrational_entropy_J_per_K_mol_atoms": {"50 K": 18.1, "100 K": 33.1, "200 K": 49.8, "298 K": 59.6, "600 K": 77.0, "1000 K": 89.7}, "isochoric_heat_capacity_J_per_K_mol_atoms": {"50 K": 19.6, "100 K": 23.3, "200 K": 24.5, "298 K": 24.7, "600 K": 24.9, "1000 K": 24.9}, "isochoric_specific_heat_at_298_K_J_per_g_K": 0.161, "mean_on_site_force_constant_N_per_m": {"Tl": 21, "Cd": 53, "I": 39}, "rms_displacement_along_one_axis_at_298_K_Å": {"Tl": 0.193, "Cd": 0.17, "I": 0.147}, "rms_displacement_along_one_axis_at_0_K_Å": {"Tl": 0.05, "Cd": 0.052, "I": 0.048}, "rms_displacement_by_axis_at_298_K_Å": {"Tl": {"c": 0.209, "perpendicular to c": 0.185}, "Cd": {"c": 0.132, "perpendicular to c": 0.186}, "I": {"c": 0.144, "perpendicular to c": 0.148}}}, "ground_state": {"method": "r²SCAN+rVV10", "program": "dft", "energy_above_hull_meV_per_atom": 0, "magnetic_order": "none"}, "notes_on_the_results": {"notes": ["The zone's boundary is listed only where a wave doubles the cell. The softest mode there has 74% of its kinetic energy on Tl and 25% on I, and moves the atoms mostly perpendicular to c. Tl moves furthest.", "The remaining notes are on the crystal's structure and ground state.", "The ground state's band edges weren't searched for again with spin–orbit coupling, so its gap with that may be too wide."]}, "run_times": {"this_property": ["r²SCAN+rVV10 single point (22 atoms, 32 k-points): 52 s on 4 vCPUs (AMD EPYC).", "r²SCAN+rVV10 single point, 47 runs: from 23 s (22 atoms, 32 k-points) to 94 s (44 atoms, 16 k-points) on 16 vCPUs (AMD EPYC), summing to 37 min.", "r²SCAN DFPT permittivity and Born charges with their ground state (22 atoms, 3×3×3 k-mesh, further k-points of its own for the field's response): 59 s on 16 vCPUs (AMD EPYC).", "phonopy, phonon spectrum and thermal properties from given force constants (22 atoms): 3 s on 4 vCPUs (AMD EPYC).", "phonopy, phonon density of states from given force constants (22 atoms): 2 s on 4 vCPUs (AMD EPYC).", "phonopy, phonon dispersion from given force constants (22 atoms): 2 s on 4 vCPUs (AMD EPYC).", "Together these used 10 vCPU-hours."]}}